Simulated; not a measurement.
{"material": "amorphous Ge₁₉Sn₅Se₇₆", "nominal_atomic_percent": {"Ge": 19.0, "Se": 76.0, "Sn": 5.0}, "how_its_cells_were_made": "A learned potential (a NEP) cooled 6 melts of about 100 atoms (starting temperature 1200 K) at 0.7 K/ps, under 0.3 GPa, and another, PET-MAD, annealed them. VASP, in r²SCAN+rVV10 without spin, then relaxed each glass's atoms and volume at 0 K. The melts were cooled under a load, which was chosen to bring six trial glasses near their measured densities. So fast a quench leaves more disorder than a real glass has, and the composition may really crystallise or unmix.", "cell": "Number 1 of 6. One cell's values scatter about the glass's.", "atoms_in_the_cell": {"Ge": 19, "Se": 76, "Sn": 5}, "structure": {"method": "A learned potential's quench, last relaxed in r²SCAN+rVV10 by our DFT code.", "cubic_cell_side_angstrom": 14.67, "positions_angstrom": {"Ge": [[3.05, 5.33, 12.79], [13.6, 11.7, 10.19], [13.63, 6.36, 2.8], [1.33, 7.65, 0.44], [0.3, 3.16, 3.56], [14.47, 13.97, 8.34], [5.18, 5.24, 5.73], [3.38, 2.12, 14.04], [12.43, 1.22, 13.53], [2.89, 10.54, 14.06], [11.52, 9.47, 10.41], [6.2, 9.95, 8.84], [11.79, 13.76, 0.84], [14.56, 14.48, 4.88], [3.52, 12.58, 11.99], [9.56, 9.83, 7.38], [8.31, 1.49, 5.54], [7.99, 6.54, 3.95], [6.4, 3.82, 13.69]], "Se": [[12.87, 6.0, 5.07], [10.81, 7.34, 11.15], [1.13, 12.27, 9.4], [9.66, 0.31, 3.97], [10.51, 11.33, 5.78], [0.99, 5.64, 13.91], [4.74, 5.36, 14.5], [3.54, 8.52, 0.45], [1.18, 1.15, 7.76], [9.57, 4.99, 1.07], [9.6, 3.1, 6.73], [6.38, 8.75, 13.59], [1.03, 8.89, 6.01], [12.54, 12.4, 2.63], [7.1, 4.79, 11.64], [2.84, 3.17, 11.94], [0.16, 6.51, 8.82], [0.75, 11.07, 0.31], [7.06, 7.83, 9.48], [11.68, 1.45, 1.11], [12.4, 10.91, 12.11], [13.2, 9.81, 8.78], [9.66, 10.68, 9.6], [11.83, 7.58, 1.98], [4.5, 12.28, 14.15], [12.89, 6.54, 12.01], [10.0, 9.37, 14.25], [3.72, 6.13, 7.38], [2.01, 1.74, 2.71], [4.76, 9.2, 4.3], [3.88, 10.12, 8.42], [7.53, 14.46, 7.07], [12.49, 10.24, 5.17], [9.53, 10.94, 1.31], [4.93, 13.24, 10.2], [10.4, 1.45, 8.23], [13.31, 13.71, 13.68], [8.31, 0.83, 9.04], [5.02, 2.88, 5.93], [9.62, 13.01, 0.19], [0.51, 4.27, 9.33], [13.75, 4.23, 1.83], [10.4, 7.66, 7.06], [2.05, 14.62, 5.93], [6.26, 6.46, 2.35], [6.7, 11.72, 10.4], [6.72, 13.82, 2.0], [5.02, 11.47, 4.79], [8.77, 8.74, 3.65], [4.78, 14.48, 3.14], [4.31, 6.01, 3.64], [3.27, 3.36, 1.43], [1.91, 0.3, 14.31], [10.57, 1.17, 12.03], [13.02, 3.35, 8.96], [13.22, 13.34, 6.43], [1.01, 7.55, 2.78], [8.07, 3.2, 0.59], [14.55, 9.14, 13.98], [8.13, 13.19, 3.79], [6.59, 2.53, 4.23], [5.67, 1.55, 13.61], [13.38, 1.87, 4.75], [1.67, 4.43, 5.11], [3.44, 6.91, 11.11], [12.68, 13.89, 9.9], [10.11, 3.46, 12.14], [8.26, 9.89, 12.79], [7.3, 10.22, 6.76], [2.69, 10.36, 11.72], [0.06, 13.23, 2.86], [9.57, 4.82, 3.41], [3.47, 12.53, 3.28], [14.09, 2.7, 12.79], [7.31, 6.16, 6.17], [1.79, 14.25, 12.06]], "Sn": [[11.16, 8.16, 4.51], [12.47, 4.08, 11.36], [3.53, 8.54, 6.45], [5.95, 7.1, 11.66], [0.5, 6.4, 6.29]]}}, "density": {"method": "The volume that VASP's r²SCAN+rVV10 gave after the learned potential's quench.", "known_error": "It was about 4% under the measured density in 32 chalcogenide glasses and films.", "g_per_cm3": 4.19}, "thermal_conductivity": {"method": "Calculated by the harmonic theory of Allen and Feldman, in r²SCAN+rVV10 without spin, by our plane-wave PAW DFT code. That relaxed the cell's atoms again at its volume, to 0.003 eV/Å, and found its force constants by perturbation theory, at 300 eV and Γ. They were interpolated to 4×4×4 wavevectors, with the long-ranged forces of the Born charges. A mode's diffusivity sums its couplings to the others by the heat flux, and we gave that sum's delta function a Gaussian's standard deviation of 0.38 meV, which is four spacings of the lower half of the modes. The modes have Bose–Einstein statistics, and the structure is frozen at every temperature. Anharmonicity, the long free paths of sound waves, any electrons' heat and a film's interfaces are left out.", "known_error": "It usually reads low, and it failed its check on changes. For about 35 chalcogenide glasses and films at room temperature, it gave a median of about 0.75 of the measured value, and 0.6 to 1.15 for eight in ten. Most bulk selenides read about 0.7, as did Ge₂Sb₂Te₅, the best-measured film, while one laboratory's films and two Te-rich glasses mostly read high. It followed the changes among bulk Ge–Ga–Se glasses, but among like tellurides it did worse than assuming none. Other temperatures are unchecked, and many such glasses soften or crystallise below 600 K.", "at_300_k_w_per_m_k": 0.133, "along_x_y_and_z_at_300_k_w_per_m_k": [0.126, 0.141, 0.131], "by_temperature_w_per_m_k": {"100 K": 0.119, "150 K": 0.127, "200 K": 0.13, "250 K": 0.132, "300 K": 0.133, "400 K": 0.134, "500 K": 0.134, "600 K": 0.134}}, "dielectric_response": {"method": "Perturbation theory in r²SCAN+rVV10 by our DFT code, on one shifted k-point, with the ions' part from the harmonic modes at Γ. One soft mode can dominate that part in a cell.", "known_error": "These weren't checked against measurements, and defect levels in a quenched cell's gap can inflate them. In 99 chalcogenide cells the electronic constant was a median 6% above that of a method in VASP, and the static one 9%.", "electronic_dielectric_constant": 6.27, "static_dielectric_constant": 8.26, "mean_born_charges_e": {"Ge": 2.34, "Se": -0.78, "Sn": 2.96}}, "run_times": ["r²SCAN+rVV10 relaxation, perturbation theory with a field and Allen–Feldman sums in our DFT code (100 atoms): 1,197 s on 16 vCPUs (AMD EPYC)."]}